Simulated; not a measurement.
{"formula": "Y3AuN", "space_group": "Cmcm", "property": "relaxed structure and formation energy", "method": {"name": "r²SCAN", "program": "our DFT code", "known_error": "On compounds other than oxides and halides in our tests, it missed measured formation enthalpies by 0.06 eV per atom and volumes by 1.6% on average. Its competing phases and elements may have used any of our builds. Put on one zero, their energies agreed within 0.13 meV per atom in nine of ten, but about one magnetic run in fifty ended in another state."}, "notes": ["A learned potential took the relaxation's first steps, and DFT finished it. No distortion of lower symmetry was looked for, except any that an order of spins or orbitals brings, so the crystal may be unstable against one.", "The values with spin–orbit coupling rest on a further run, with no atom moved and the spins started along c. All the others leave it out. In our tests on six compounds, our DFT code and VASP differed by 0.01 eV per atom on average in the coupling's effect on the formation energy.", "The hull is built from a list of measured and predicted phases of these elements, in the same method. Most of those were relaxed by a learned potential and then loosely by DFT, which in a few left the potential's cell as it was.", "In our tests the cohesive energies of 22 transition metals missed by 0.4 eV per atom on average, and a compound carries its elements' errors in proportion.", "The states at the Fermi level are averaged over about 0.1 eV.", "A label such as Y1 counts that element's sites, in the structure's order.", "The formation energy is relative to hcp Y (ferromagnetic in r²SCAN, unlike the real metal; the moments lower that metal by about 40 meV per Y atom), fcc Au and N₂ molecules.", "Our list of phases has no other structure of this formula, so none was compared.", "r²SCAN can give a metal moments that are too large, or that the real one lacks, and can choose the wrong order."], "caution": "Some of these results are doubtful; see the notes after them.", "values": {"formation_energy_eV_per_atom": -1.145, "energy_above_hull_meV_per_atom": 64, "cohesive_energy_eV_per_atom": 5.26, "band_gap_eV": 0.0, "states_at_fermi_level_per_eV_per_atom": 0.53, "unenhanced_sommerfeld_coefficient_mJ_per_K2_per_mol_of_atoms": 1.24, "density_g_per_cm3": 7.38, "volume_Å3_per_atom": 21.51, "magnetic_order": "ferromagnetic", "kind_of_order_is_decided_in_this_method": false, "net_moment_μB_per_formula_unit": 1.17, "formation_energy_with_spin_orbit_eV_per_atom": -1.164, "band_gap_with_spin_orbit_eV": 0.0, "states_at_fermi_level_with_spin_orbit_per_eV_per_atom": 0.52, "dimensions_of_bonding": 3, "is_polar": false, "nearest_neighbours_Å": {"Y–N": 2.45, "Y–Au": 3.0}, "neighbours": {"Y1": "2 N at 2.49 Å (146° apart), 2 Au at 3.00 Å and 10 Y (4 at 3.44, 4 at 3.54 and 2 at 3.59 Å)", "Y2": "2 N at 2.45 Å (94° apart), 3 Au (2 at 3.02 and 1 at 3.32 Å) and 8 Y at 3.34 to 3.65 Å", "Au": "8 Y (2 at 3.00, 4 at 3.02 and 2 at 3.32 Å)", "N": "6 Y (4 at 2.45 and 2 at 2.49 Å) [NY₆ octahedron, angles 86 to 94°]"}, "shortest_distances_of_other_pairs_Å": {"Au–Au": 3.59}, "lowest_mixture_of_other_formulas": [{"formula": "Y2Au", "space_group": "Pnma", "share_of_atoms": 0.6, "formation_energy_eV_per_atom": -0.709, "structure_is_from": "the Materials Project"}, {"formula": "YN", "space_group": "Fm-3m", "share_of_atoms": 0.4, "formation_energy_eV_per_atom": -1.959, "structure_is_from": "the Materials Project"}], "energy_above_that_mixture_meV_per_atom": 64}, "structure": {"cell": {"a": 3.586, "b": 12.611, "c": 9.512}, "sites": [["Y", "4c", 0, 0.0581, 0.25], ["Y", "8f", 0, 0.3752, 0.0581], ["Au", "4c", 0, 0.7484, 0.25], ["N", "4a", 0, 0, 0]], "relaxed_in": "r²SCAN", "before_relaxation": {"source": "a calculated one from the Alexandria database", "space_group": "Cmcm", "cell": {"a": 3.643, "b": 12.757, "c": 9.369}, "sites": [["Y", "4c", 0, 0.0531, 0.25], ["Y", "8f", 0, 0.3755, 0.0552], ["Au", "4c", 0, 0.7493, 0.25], ["N", "4a", 0, 0, 0]]}}, "notes_on_the_results": {"notes": ["A rougher run with slight opposed spins ended close enough in energy to parallel spins that those may not be the lowest, so the kind of order isn't decided."]}, "run_times": {"relaxation_and_ground_state": ["The learned potential PET-MAD, first guess at the structure, which DFT may not use (10 atoms): 19 s on 4 vCPUs (AMD EPYC).", "Our DFT code, r²SCAN single point, 7 runs (10 atoms): from 11 s (160 k-points, light settings) to 35 s (160 k-points, spin-polarised, light settings) on 4 vCPUs (AMD EPYC), summing to 2.7 min.", "Our DFT code, r²SCAN single point, 5 runs (spin-polarised): from 21 s (20 atoms, 80 k-points, light settings) to 38 s (20 atoms, 96 k-points, light settings) on 16 vCPUs (AMD EPYC), summing to 2.5 min.", "Our DFT code, r²SCAN relaxation, 3 runs (10 atoms): from 13 s (180 k-points, 6 steps) to 25 s (180 k-points, spin-polarised, 6 steps) on 16 vCPUs (AMD EPYC), summing to 51 s.", "Our DFT code, r²SCAN single point with band energies (10 atoms, 432 k-points, bands at 187 k-points, spin-polarised): 27 s on 16 vCPUs (AMD EPYC).", "Our DFT code, r²SCAN single point with density of states (10 atoms, 96 k-points, 768-point k-mesh for the density of states, spin-polarised): 17 s on 16 vCPUs (AMD EPYC).", "Our DFT code, r²SCAN+SOC single point with density of states (10 atoms, 96 k-points, 768-point k-mesh for the density of states): 39 s on 16 vCPUs (AMD EPYC).", "Together these used 88 vCPU-minutes."]}}